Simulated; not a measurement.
{"formula": "PbMn(PO4)2", "space_group": "C2/m", "property": "magnetocrystalline anisotropy and orbital moments", "method": {"name": "r²SCAN with spin–orbit coupling, in the projected form, by second variation", "program": "dft", "known_error": "On insulators with first-row d³ or high-spin d⁵ ions in our tests, it missed the measured anisotropy by up to 0.35 meV per magnetic atom. On eight of those in the DFT code, second variation missed by up to 0.13 meV, which was half of that crystal's measured value, and gave the wrong sign for one with a tiny anisotropy. r²SCAN has no unique form for spins that can tilt. On 60 random magnets with small cells, in the DFT code but with older PAW data and coarser k-meshes, the spin–orbit part in its multicollinear form, which we trust less, differed from the projected form's by a median of 21%, and had the other sign for 6. In the projected form, second variation came within 10% of self-consistent runs for 56 of the 58 of those that had both."}, "notes": ["These values belong to the calculated collinear order, which may well not be the real one, and another order would have others.", "In the calculated order, spins are opposed in half of the Mn–Mn pairs at 4.71 Å and in all at 5.13 Å. The real crystal's pattern can be another.", "With so heavy an element, second variation can be a third off a self-consistent result.", "The anisotropy is for 0 K, and includes the dipolar energy. We haven't tested the orbital moments against measurements.", "An element's sites are numbered as they come in the structure.", "The remaining notes are on the crystal's structure and ground state.", "In our tests on oxides, the gap in r²SCAN with a U missed measured ones by 0.5 eV on average, and was about as often too wide as too narrow.", "r²SCAN+U can choose the wrong magnetic order, or give one to a crystal that really has none."], "caution": "Some of these results are doubtful; see the notes after them.", "structure": {"cell": {"a": 7.904, "b": 5.127, "c": 7.376, "beta": 93.91}, "sites": [["Pb", "2a", 0, 0, 0], ["Mn", "2c", 0, 0, 0.5], ["P", "4i", 0.3672, 0, 0.7048], ["O", "4i", 0.2324, 0, 0.547], ["O", "4i", 0.309, 0, 0.8957], ["O", "8j", 0.0186, 0.2541, 0.3143]], "relaxed_in": "r²SCAN+U (U = 1.7 eV on Mn)", "starting_structure": "a calculated one, made by putting other elements into a structure from the Materials Project or the Crystallography Open Database and relaxing it with the learned potential PET-OMat"}, "values": {"anisotropy_constant_MJ_per_m3": 0.058, "anisotropy_energy_meV_per_magnetic_atom": 0.054, "easy_axis": "[−0.59 0.09 1]", "hard_axis": "[0.18 1 0.09]", "direction_is_clear_of_the_known_error": false, "orbital_moments_μB": {"spins along [−0.59 0.09 1]": {"Mn": -0.017}, "spins along [1 −0.54 0.74]": {"Mn": -0.017}}}, "ground_state": {"method": "r²SCAN+U", "program": "dft", "energy_above_hull_meV_per_atom": 0, "magnetic_order": "antiferromagnetic"}, "notes_on_the_results": {"notes": ["Spin–orbit coupling is added to the collinear state by second variation. In r²SCAN the spin moments within atomic spheres are Mn ±2.43, O1 ±0.04 μB. This calculation leaves out the U, so its moments and gap differ from the ground state's. Without spin–orbit coupling, and on a rough k-mesh, the gap is about 2.3 eV.", "The easiest direction comes out as [−0.59 0.09 1]. Spins along [1 −0.54 0.74] cost 0.054 meV per magnetic atom more, and along [0.18 1 0.09], the hardest, 0.089. The barrier between the first two is K = 0.058 MJ/m³. In our tests on insulators semilocal functionals have missed by as much as this K, so which direction is easiest is in some doubt. The order has less symmetry than the crystal, and this is for the domain whose spins are reversed by the shortest step along [110] and kept by that along [1 −1 0].", "In meV per magnetic atom, the energy along [1 −0.54 0.74] less that along [−0.59 0.09 1] is made of +0.060 from spin–orbit coupling in second variation and −0.006 from the dipolar fields between the atoms (without a sample's shape). Half the change in each element's spin–orbit energy is Pb +0.001, Mn +0.049, P +0.001, O +0.009. That splits what two elements cause together equally between them, and would add up to the first part if second order were exact.", "Orbital moments are means over a site's atoms, projected on orthogonalised (Löwdin) atomic orbitals, in second variation, and positive where parallel to the atom's spin.", "The dipolar part is summed over the spin density of the run without spin–orbit coupling. It leaves out each atom's field on itself, taking an atom to be all the points that lie nearest to it. With touching spheres as the atoms, it would be −0.005 meV per magnetic atom, in place of −0.006.", "In its projected form, r²SCAN sees the spin density only along the direction that is being tested, so a tilt of the spins away from that direction has no exchange field.", "The finest k-mesh has 360 points, with a smearing of 0.05 eV. The directions are compared by their free energies at that smearing. The PAW data and the cutoff, of 594 eV, are the defaults of the DFT code."]}, "run_times": {"this_property": ["r²SCAN single point (24 atoms, 45 k-points, spin-polarised): 22 s on 4 vCPUs (Intel Xeon).", "NumPy and SciPy, dipolar sum over the spin density: 12 s on 4 vCPUs (Intel Xeon).", "r²SCAN single point with force-theorem magnetic anisotropy, continued from the converged state (24 atoms, 45 k-points, 360-point k-mesh for the non-self-consistent bands, spin-polarised): 5.6 min on 4 vCPUs (Intel Xeon).", "Together these used 25 vCPU-minutes."]}}